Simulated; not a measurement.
{"formula": "Pb5S2Br6", "space_group": "C2/m", "property": "refractive index and optical absorption", "method": {"name": "r²SCAN with spin–orbit coupling, by independent particles, with the shift that would give HSE06's gap without the coupling, and without excitons, local fields or phonons", "program": "dft", "known_error": "In our tests it missed 15 measured gaps of compounds of Tl, Pb or Bi by 0.4 eV on average, mostly too low, and eight refractive indices were 4% too high."}, "notes": ["Each transition is smeared by 0.1 eV, which limits how well an onset is placed.", "In our tests on five halides of Tl or Pb, HSE06's gap with the coupling was 0.4 to 1.0 eV narrower than the measured one.", "The remaining notes are on the crystal's structure and ground state.", "Without spin–orbit coupling, the gap in r²SCAN+rVV10 of a halide of Tl or Pb is typically about 10% too narrow.", "With spin–orbit coupling a gap in r²SCAN+rVV10 is usually too narrow, so it needn't be nearer the real one than the gap without."], "caution": "The crystal's structure or ground state is in some doubt; see the notes after the results.", "values": {"refractive_index_at_long_wavelengths": 2.52, "electronic_permittivity": 6.35, "refractive_index_at_589_nm": 2.78, "refractive_index_at_589_nm_by_polarisation": {"at 22° from c": 2.71, "at 13° from a": 2.79, "along b": 2.83}, "birefringence_at_long_wavelengths": 0.089, "birefringence_at_589_nm": 0.113, "abbe_number": null, "onset_of_direct_absorption_at_1_per_μm_eV": 2.43, "onset_above_band_gap_eV": 0.33, "onset_of_direct_absorption_at_10_per_μm_eV": 3.1, "direct_absorption_at_589_nm_per_μm": 0, "efficiency_of_an_ideal_solar_cell_0.5_μm_thick_by_direct_absorption_percent": 12.6}, "structure": {"cell": {"a": 13.662, "b": 4.271, "c": 14.028, "beta": 99.52}, "sites": [["Pb", "2a", 0, 0, 0], ["Pb", "4i", 0.1193, 0, 0.4555], ["Pb", "4i", 0.2099, 0, 0.7722], ["S", "4i", 0.2792, 0, 0.6017], ["Br", "4i", 0.1268, 0, 0.1966], ["Br", "4i", 0.3659, 0, 0.06], ["Br", "4i", 0.4242, 0, 0.3467]], "relaxed_in": "r²SCAN+rVV10", "starting_structure": "a calculated one, made by putting other elements into a structure from the Materials Project or the Crystallography Open Database and relaxing it with the learned potential PET-OMat"}, "ground_state": {"method": "r²SCAN+rVV10", "program": "dft", "energy_above_hull_meV_per_atom": 14, "magnetic_order": "none"}, "notes_on_the_results": {"notes": ["Every transition is moved up by 0.38 eV, which without the coupling would make the least direct gap 2.56 eV, as in HSE06. The coupling narrows r²SCAN's least direct gap by 0.34 eV, to 1.83 eV, which the shift makes 2.21 eV. It narrows r²SCAN's band gap by 0.33 eV, and the same change turns the 2.43 eV in HSE06 into 2.10 eV.", "Some polarisation reaches 1 per μm at 2.34 eV, and at 2.56 eV all of them do, a spread of 0.23 eV. The first polarisation lies perpendicular to the bc plane and the last nearly perpendicular to the ab plane, 76° apart.", "Up to 9 eV, the mean ε₂, smoothed by 0.1 eV, has a peak of 9.1 at 4.5 eV.", "The mean index rises by 0.2778 from 656 to 486 nm, for an Abbe number of 6.4, which doesn't count, since the crystal absorbs at or near those wavelengths.", "Sunlight (AM1.5G) offers 12.6 mA/cm² above the band gap of 2.10 eV, of which a film 500 nm thick on a mirror, with no reflection at its front, absorbs 7.7 by direct transitions. With only the radiative loss of a perfect absorber with that gap, a film's efficiency would be 12.6%.", "Without the coupling, by the same functional and shift, absorption would reach 1 per μm at 2.81 eV, which is 0.38 eV above its band gap of 2.43 eV; the spread between polarisations would be 0.61 eV; the index at 589 nm would be 2.62; a film's efficiency would be 6.7%.", "The remaining notes are on the crystal's structure and ground state.", "The crystal's relaxation moved far from the starting structure."]}, "run_times": {"this_property": ["r²SCAN single point (13 atoms, 24 k-points): 9 s on 4 vCPUs (Intel Xeon 6975P-C).", "r²SCAN single point (13 atoms, 108 k-points): 9 s on 16 vCPUs (Intel Xeon).", "r²SCAN single point with band energies (13 atoms, 24 k-points, bands at 64 k-points): 21 s on 16 vCPUs (Intel Xeon).", "r²SCAN single point with band energies (13 atoms, 24 k-points, bands at 13 k-points): 23 s on 4 vCPUs (Intel Xeon).", "HSE06 single point with band energies (13 atoms, 24 k-points, bands at 4 k-points): 19 s on 16 vCPUs (AMD EPYC).", "r²SCAN+SOC single point with band energies (13 atoms, 24 k-points, with a search for the band edges over many further k-points): 13 s on 16 vCPUs (Intel Xeon).", "r²SCAN+SOC single point with independent-particle optics (13 atoms, 90 k-points, 720-point k-mesh for the optics, 266 bands): 16 min on 16 vCPUs (Intel Xeon).", "r²SCAN single point with independent-particle optics (13 atoms, 90 k-points, 720-point k-mesh for the optics, 133 bands): 96 s on 16 vCPUs (Intel Xeon).", "r²SCAN single point with independent-particle optics (13 atoms, 48 k-points, 24-point k-mesh for the optics, 133 bands, k·p interpolation between the k-points): 2.1 min on 4 vCPUs (Intel Xeon).", "Together these used 5.0 vCPU-hours."]}}